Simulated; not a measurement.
{"formula": "MnCoB2", "space_group": "Pmn2_1", "property": "magnetic moments under pressure", "method": {"name": "r²SCAN, from cells of slightly less and more volume with the shape and atoms relaxed, at 0 K", "program": "dft", "known_error": "In our tests of r²SCAN on three strongly magnetic metals, the net moment's fall with pressure was within 12% of the measured one in two of them, but three times too small in YFe₂, and in 29 crystals whose d ln m/d ln V was 1 or more, another meta-GGA found no magnetic order in half, and typically differed by a factor of two in the rest."}, "notes": ["The remaining notes are on the crystal's structure and ground state.", "r²SCAN puts the magnetic metals Cr, Fe and Co too low in energy beside many of their compounds, so one that has been made can seem unstable, most of all where that element is among its competing phases.", "r²SCAN can give a metal moments that are too large, or that the real one lacks, and can choose the wrong order."], "caution": "The crystal's structure or ground state is in some doubt; see the notes after the results.", "structure": {"cell": {"a": 2.995, "b": 5.328, "c": 4.017}, "sites": [["Mn", "2a", 0, 0.0701, 0], ["Co", "2a", 0, 0.5767, 0.2573], ["B", "2a", 0, 0.2268, 0.4986], ["B", "2a", 0, 0.705, 0.7625]], "relaxed_in": "r²SCAN", "starting_structure": "a calculated one from the Open Quantum Materials Database"}, "values": {"log_moment_slope_with_log_volume": 2.47, "hydrostatic_bulk_modulus_GPa": 254}, "ground_state": {"method": "r²SCAN", "program": "dft", "energy_above_hull_meV_per_atom": 43, "magnetic_order": "antiferromagnetic", "kind_of_order_is_decided_in_this_method": false}, "notes_on_the_results": {"notes": ["With 2% less and more volume (steps of 0.02 in ln V), and the shape and atoms relaxed, in the same magnetic order, the pressure changes by +5.39 and −4.78 GPa, which is a bulk modulus of 254 GPa. Each 1% of volume changes a by 0.20%, b by 0.43% and c by 0.36%.", "The integral of the spin density's size, which is 0.80 μB per atom, changes by −4.68% when squeezed and by +5.20% when stretched, so d ln m/d ln V is 2.47.", "The remaining notes are on the crystal's structure and ground state.", "The magnetic order is undecided, since the lowest states are too close to rank with confidence."]}, "run_times": {"this_property": ["r²SCAN relaxation in a fixed cell, 8 runs (16 atoms, 648 k-points, spin-polarised): from 35 s (3 steps) to 51 s (4 steps) on 16 vCPUs (AMD EPYC), summing to 5.8 min."]}}